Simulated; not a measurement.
{"formula": "K3TlS3", "space_group": "C2/m", "property": "orbital make-up of the electronic states", "method": {"name": "r²SCAN+rVV10, with Löwdin's projections of the states", "program": "our DFT code", "known_error": "In our tests on 61 crystals, our DFT code and VASP agreed within 0.05 eV on a centre and 1 point on a share nine times in ten, but another choice of orbitals often changes a share by 10 to 60% of itself, and typically moves a centre by 0.1 eV, or by 0.3 for an early metal's d and 0.7 for a metal's p."}, "notes": ["Our DFT code projects the states on free atoms' orbitals, made orthogonal by Löwdin's method, and our own script averages over energy, so counts and shares are approximate.", "A shell's centre is the mean energy of the middle 80% of its filled states, over all its element's atoms, and its marks are the means around their 10% and 90% points. Its count includes its share of the bonds, so a formally empty shell has one too.", "Energies are from the valence-band top, and states are counted down to −17 eV. A shell may have gaps between its marks, so its centre is a mean and needn't be a level. Weight in a distant band can pull a mark far out, and the centre too.", "The shares of the highest filled and the lowest empty state are means over any states that are degenerate with them. Those within 0.3 eV can differ, since a flatter band nearby can outweigh that state.", "These states are calculated without spin–orbit coupling, which would split Tl 6p.", "The remaining notes are on the crystal's structure and ground state.", "The gap in r²SCAN+rVV10 is typically 20 to 30% too narrow, by our tests."], "caution": "Some of these results are doubtful; see the notes after them.", "structure": {"cell": {"a": 8.708, "b": 13.233, "c": 7.57, "beta": 99.08}, "sites": [["K", "4g", 0, 0.1751, 0], ["K", "4h", 0, 0.2347, 0.5], ["K", "4i", 0.3916, 0, 0.1422], ["Tl", "4i", 0.1923, 0, 0.6425], ["S", "4i", 0.0997, 0, 0.3013], ["S", "8j", 0.1883, 0.3438, 0.2207]], "relaxed_in": "r²SCAN+rVV10", "starting_structure": "a calculated one from the Open Quantum Materials Database"}, "values": {"filled_shells": {"K 3p": {"electrons_per_atom": 6.0, "centre_eV": -12.88, "lower_mark_eV": -13.3, "upper_mark_eV": -12.6}, "Tl 6s": {"electrons_per_atom": 1.2, "centre_eV": -6.0, "lower_mark_eV": -11.8, "upper_mark_eV": -4.8}, "Tl 6p": {"electrons_per_atom": 1.6, "centre_eV": null, "lower_mark_eV": null, "upper_mark_eV": -1.2}, "S 3p": {"electrons_per_atom": 5.0, "centre_eV": -0.85, "lower_mark_eV": -3.0, "upper_mark_eV": -0.1}}, "shares_within_0.3_eV_of_the_valence_band_top_percent": {"S 3p": 96, "the rest": 4}, "shares_within_0.3_eV_of_the_conduction_band_bottom_percent": {"S 3p": 36, "Tl 6s": 18, "Tl 6p": 1, "the rest": 45}, "shares_of_the_highest_filled_state_percent": {"S 3p": 96, "the rest": 4}, "shares_of_the_lowest_empty_state_percent": {"S 3p": 29, "Tl 6s": 16, "Tl 6p": 1, "the rest": 54}}, "ground_state": {"method": "r²SCAN+rVV10", "program": "our DFT code", "energy_above_hull_meV_per_atom": 0, "magnetic_order": "none"}, "notes_on_the_results": {"notes": ["Part of Tl 6p lies far down, among the s bands, which pull its lower mark down to −12.1 eV, and can pull its centre too, which comes out at −4.52 eV, so neither is given as a value.", "The highest energy at which K 3p holds most of the states is −12.61 eV, and the next band begins 0.50 eV above that.", "The rest of the states lies in shells that aren't named, such as most elements' outer s, or in no orbital, as between the atoms. At the conduction-band bottom it is so large that the named shells are a poor description. Most metals' empty p shells aren't projected on, so their neighbours' counts and shares take in part of that weight."]}, "run_times": {"this_property": ["Our DFT code, r²SCAN+rVV10 single point with density of states (14 atoms, 4×4×4 k-mesh, 8×8×8 k-mesh for the density of states): 29 s on 16 vCPUs (AMD EPYC)."]}}